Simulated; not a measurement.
{"formula": "CuMg30MnO32", "space_group": "P4/mmm", "property": "relaxed structure and formation energy", "method": {"name": "r²SCAN+U (U = 1.7 eV on Mn)", "program": "dft", "known_error": "On oxides and halides with a U in our tests, it missed measured formation enthalpies by 0.03 eV per atom and volumes by 1% on average. Its competing phases and elements may have used any of our builds. Put on one zero, their energies agreed within 0.13 meV per atom in nine of ten, but about one magnetic run in fifty ended in another state."}, "notes": ["A learned potential took the relaxation's first steps, and DFT finished it. No distortion of lower symmetry was looked for, except any that an order of spins or orbitals brings, so the crystal may be unstable against one.", "The hull is built from a list of measured and predicted phases of these elements, in the same method. Most of those were relaxed by a learned potential and then loosely by DFT, which in a few left the potential's cell as it was.", "The energies of the metals with a U, and of O₂, F₂ and Cl₂, each have a shift that is fitted to measured formation enthalpies.", "A label such as Mg1 counts that element's sites, in the structure's order.", "The formation energy is relative to fcc Cu, hcp Mg, Mn's fitted energy and O₂'s fitted energy.", "r²SCAN binds monovalent Cu in oxides too weakly against divalent Cu and the metal, by about 0.1 eV for each Cu atom in our test against measurement. So it makes Cu₂O unstable against CuO and Cu, though the real one is stable.", "r²SCAN+U can choose the wrong magnetic order, or give one to a crystal that really has none."], "caution": "Some of these results are doubtful; see the notes after them.", "structure": {"cell": {"a": 8.406, "c": 8.476}, "sites": [["Cu", "1a", 0, 0, 0], ["Mg", "1b", 0, 0, 0.5], ["Mg", "1d", 0.5, 0.5, 0.5], ["Mg", "2e", 0, 0.5, 0.5], ["Mg", "2f", 0, 0.5, 0], ["Mg", "4j", 0.2483, 0.2483, 0], ["Mg", "4k", 0.2499, 0.2499, 0.5], ["Mg", "8s", 0.2478, 0, 0.2511], ["Mg", "8t", 0.2487, 0.5, 0.2512], ["Mn", "1c", 0.5, 0.5, 0], ["O", "2g", 0, 0, 0.2628], ["O", "2h", 0.5, 0.5, 0.2563], ["O", "4i", 0, 0.5, 0.2493], ["O", "4l", 0.2468, 0, 0], ["O", "4m", 0.2521, 0, 0.5], ["O", "4n", 0.2434, 0.5, 0], ["O", "4o", 0.2494, 0.5, 0.5], ["O", "8r", 0.2501, 0.2501, 0.2492]], "relaxed_in": "r²SCAN+U (U = 1.7 eV on Mn)", "before_relaxation": {"source": "a calculated one from the Materials Project", "space_group": "P4/mmm", "cell": {"a": 8.526, "c": 8.539}, "sites": [["Cu", "1a", 0, 0, 0], ["Mg", "1b", 0, 0, 0.5], ["Mg", "1d", 0.5, 0.5, 0.5], ["Mg", "2e", 0, 0.5, 0.5], ["Mg", "2f", 0, 0.5, 0], ["Mg", "4j", 0.2484, 0.2484, 0], ["Mg", "4k", 0.2498, 0.2498, 0.5], ["Mg", "8s", 0.2491, 0, 0.2497], ["Mg", "8t", 0.2489, 0.5, 0.251], ["Mn", "1c", 0.5, 0.5, 0], ["O", "2g", 0, 0, 0.2547], ["O", "2h", 0.5, 0.5, 0.2565], ["O", "4i", 0, 0.5, 0.2507], ["O", "4l", 0.2519, 0, 0], ["O", "4m", 0.2501, 0, 0.5], ["O", "4n", 0.2435, 0.5, 0], ["O", "4o", 0.2493, 0.5, 0.5], ["O", "8r", 0.2499, 0.2499, 0.2495]]}}, "values": {"formation_energy_eV_per_atom": -2.932, "energy_above_hull_meV_per_atom": 21, "band_gap_eV": 0.59, "density_g_per_cm3": 3.77, "volume_Å3_per_atom": 9.36, "magnetic_order": "ferrimagnetic", "kind_of_order_is_decided_in_this_method": false, "net_moment_μB_per_formula_unit": 4.0, "dimensions_of_bonding": 3, "is_polar": false, "nearest_neighbours_Å": {"Mg–O": 2.01, "Cu–O": 2.07, "Mn–O": 2.16}, "neighbours": {"Cu": "6 O (4 at 2.07 and 2 at 2.23 Å) [CuO₆ octahedron]", "Mg1, Mg2, Mg3, Mg4, Mg5 and Mg8": "6 O at 2.01 to 2.13 Å [MgO₆ octahedron]", "Mg6 and Mg7": "6 O at 2.09 to 2.13 Å [MgO₆ octahedron]", "Mn": "6 O (4 at 2.16 and 2 at 2.17 Å) [MnO₆ octahedron]", "O1": "5 Mg (1 at 2.01 and 4 at 2.09 Å) and 1 Cu at 2.23 Å", "O2 and O6": "5 Mg at 2.05 to 2.13 Å and 1 Mn at 2.16 to 2.17 Å", "O3, O5, O7 and O8": "6 Mg at 2.08 to 2.13 Å", "O4": "1 Cu at 2.07 Å and 5 Mg (2 at 2.09 and 3 at 2.13 Å)"}, "shortest_distances_of_other_pairs_Å": {"Mg–Mg": 2.95, "Cu–Mg": 2.95, "Mg–Mn": 2.99}, "lowest_mixture_of_other_formulas": [{"formula": "MgO", "space_group": "Fm-3m", "share_of_atoms": 0.75, "formation_energy_eV_per_atom": -3.047, "structure_is_from": "the Materials Project"}, {"formula": "Mg6MnO8", "space_group": "Fm-3m", "share_of_atoms": 0.234, "formation_energy_eV_per_atom": -2.85, "structure_is_from": "the Materials Project"}, {"formula": "Cu", "share_of_atoms": 0.016}], "energy_above_that_mixture_meV_per_atom": 21}, "notes_on_the_results": {"notes": ["Through its 6 O, Cu shares edges with 12 Mg, and corners with 6 Mg. Through its 6 O, each Mg shares edges with 0 to 1 Cu, 10 to 12 Mg and 0 to 1 Mn, and corners with 0 to 2 Cu, 2 to 6 Mg (Mg–O–Mg 175 to 180°) and 0 to 2 Mn. Through its 6 O, Mn shares edges with 12 Mg, and corners with 6 Mg.", "Another structure of this formula, one from the Materials Project in space group P4/mmm too, lies 4 meV per atom below the crystal, which counts as a tie, and has nearly the same volume.", "The magnetic order is undecided, since the lowest states are too close to rank with confidence.", "Occupations of the d shells' natural orbitals, out of 1 for each spin, with U = 1.7 eV on Mn: Mn, majority 1.00 × 4, 0.98 and minority 0.11 × 2, 0.04 × 3.", "Whether the band gap is direct is left open, since the calculated cell is nearly 32 copies of a smaller one, whose bands it folds together.", "The crystal has moments on Cu, which has no U, and in our tests on such compounds the gap in r²SCAN+U was typically a third of HSE06's."]}, "run_times": {"relaxation_and_ground_state": ["The learned potential PET-OMat, first guess at the structure, which DFT may not use (64 atoms): 15 s on 4 vCPUs (AMD EPYC).", "r²SCAN+U single point, 16 runs (spin-polarised): from 15 s (64 atoms, 3×3×3 k-mesh, light settings) to 2.7 min (128 atoms, 16 k-points, light settings) on 16 vCPUs (Intel Xeon), summing to 15 min.", "r²SCAN+U search for the lowest filling of the orbitals (64 atoms, 4 k-points, spin-polarised, light settings): 1.8 min on 4 vCPUs (Intel Xeon).", "r²SCAN+U relaxation, 3 runs (spin-polarised): from 45 s (64 atoms, 36 k-points, 6 steps) to 1.7 min (128 atoms, 16 k-points, 5 steps) on 16 vCPUs (Intel Xeon), summing to 3.4 min.", "r²SCAN+U single point with band energies, 2 runs (64 atoms, 150 k-points, spin-polarised): 2.0 min (bands at 47 k-points) and 2.3 min (bands at 46 k-points) on 16 vCPUs (Intel Xeon).", "Together these used 6.1 vCPU-hours."]}}